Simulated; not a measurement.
{"formula": "V2C", "space_group": "Pbcn", "property": "shifts of the vibrations at Γ with pressure", "method": {"name": "harmonic modes at Γ, from force constants by perturbation theory in r²SCAN, in cells with 2% less and more volume, with the shape and atoms relaxed", "program": "The DFT code, with our own scripts for the modes and their slopes", "known_error": "In our only test on a metal, Sb, the slope was nearly twice the measured one, while in 14 insulators without moments, half of 62 measured slopes, all under 10 cm⁻¹ per GPa, were met within 0.4."}, "notes": ["A Grüneisen parameter is −d ln ν/d ln V, and a slope is that times the frequency over the bulk modulus, both at zero pressure and 0 K.", "In our tests on 20 non-magnetic metals in r²SCAN, 1.5 times the k-points along each axis changed the highest line's Grüneisen parameter by 3% or less in 18, and by 10 and 14% in the other two.", "In our tests, two codes' Grüneisen parameters differed by up to 0.15 for lines above 170 cm⁻¹, and mostly by up to 0.4 for those from 90 to 150, and none under 90 was compared.", "The k-points can move a metal's low modes far: in our tests a denser mesh raised one by half in one metal, and made a large imaginary one real in another.", "The remaining notes are on the crystal's structure and ground state.", "A real form can lie above another if it is made at high pressure or temperature. DFT can also misrank two forms, as r²SCAN puts rutile above anatase, and hcp Co above bcc."], "caution": "Some of these results are doubtful; see the notes after them.", "structure": {"cell": {"a": 4.511, "b": 5.738, "c": 5.002}, "sites": [["V", "8d", 0.2427, 0.1169, 0.0758], ["C", "4c", 0, 0.3746, 0.25]], "relaxed_in": "r²SCAN", "starting_structure": "a measured one from the Crystallography Open Database"}, "values": {"highest_mode_slope_cm-1_per_GPa": 3.7, "highest_mode_gruneisen_parameter": 1.31, "least_gruneisen_parameter_of_modes_from_50_cm-1": 0.53, "modes": [{"frequency_cm-1": 173, "symmetry": "B3g", "allowed_in": "Raman", "gruneisen_parameter": 1.58, "slope_cm-1_per_GPa": 1.1, "kinetic_energy_and_motion": "V 98%"}, {"frequency_cm-1": 184, "symmetry": "B1u", "allowed_in": "infrared", "gruneisen_parameter": 0.53, "slope_cm-1_per_GPa": 0.4, "kinetic_energy_and_motion": "V 98%"}, {"frequency_cm-1": 207, "symmetry": "B3u", "allowed_in": "infrared", "gruneisen_parameter": 1.54, "slope_cm-1_per_GPa": 1.2, "kinetic_energy_and_motion": "V 93%"}, {"frequency_cm-1": 211, "symmetry": "Ag", "allowed_in": "Raman", "gruneisen_parameter": 1.12, "slope_cm-1_per_GPa": 0.9, "kinetic_energy_and_motion": "V 96%"}, {"frequency_cm-1": 224, "symmetry": "B2g", "allowed_in": "Raman", "gruneisen_parameter": 1.68, "slope_cm-1_per_GPa": 1.5, "kinetic_energy_and_motion": "V 97%"}, {"frequency_cm-1": 225, "symmetry": "Au", "allowed_in": "neither Raman nor infrared", "gruneisen_parameter": 0.6, "slope_cm-1_per_GPa": 0.5, "kinetic_energy_and_motion": "V 99%"}, {"frequency_cm-1": 232, "symmetry": "Ag", "allowed_in": "Raman", "gruneisen_parameter": 1.88, "slope_cm-1_per_GPa": 1.7, "kinetic_energy_and_motion": "V 98%"}, {"frequency_cm-1": 233, "symmetry": "B1g", "allowed_in": "Raman", "gruneisen_parameter": 1.43, "slope_cm-1_per_GPa": 1.3, "kinetic_energy_and_motion": "V 95%"}, {"frequency_cm-1": 244, "symmetry": "B2u", "allowed_in": "infrared", "gruneisen_parameter": 1.01, "slope_cm-1_per_GPa": 0.9, "kinetic_energy_and_motion": "V 94%"}, {"frequency_cm-1": 263, "symmetry": "Au", "allowed_in": "neither Raman nor infrared", "gruneisen_parameter": 2.08, "slope_cm-1_per_GPa": 2.1, "kinetic_energy_and_motion": "V 96%"}, {"frequency_cm-1": 268, "symmetry": "B1u", "allowed_in": "infrared", "gruneisen_parameter": 2.16, "slope_cm-1_per_GPa": 2.2, "kinetic_energy_and_motion": "V 99%"}, {"frequency_cm-1": 268, "symmetry": "B1g", "allowed_in": "Raman", "gruneisen_parameter": 1.39, "slope_cm-1_per_GPa": 1.4, "kinetic_energy_and_motion": "V 97%"}, {"frequency_cm-1": 277, "symmetry": "B2g", "allowed_in": "Raman", "gruneisen_parameter": 2.23, "slope_cm-1_per_GPa": 2.4, "kinetic_energy_and_motion": "V 99%"}, {"frequency_cm-1": 286, "symmetry": "B3g", "allowed_in": "Raman", "gruneisen_parameter": 1.52, "slope_cm-1_per_GPa": 1.7, "kinetic_energy_and_motion": "V 96%"}, {"frequency_cm-1": 299, "symmetry": "Ag", "allowed_in": "Raman", "gruneisen_parameter": 1.26, "slope_cm-1_per_GPa": 1.4, "kinetic_energy_and_motion": "V 92%"}, {"frequency_cm-1": 307, "symmetry": "B3u", "allowed_in": "infrared", "gruneisen_parameter": 0.91, "slope_cm-1_per_GPa": 1.1, "kinetic_energy_and_motion": "V 93%"}, {"frequency_cm-1": 307, "symmetry": "B3g", "allowed_in": "Raman", "gruneisen_parameter": 1.42, "slope_cm-1_per_GPa": 1.7, "kinetic_energy_and_motion": "V 94%"}, {"frequency_cm-1": 326, "symmetry": "B1g", "allowed_in": "Raman", "gruneisen_parameter": 0.93, "slope_cm-1_per_GPa": 1.2, "kinetic_energy_and_motion": "V 87%"}, {"frequency_cm-1": 337, "symmetry": "Au", "allowed_in": "neither Raman nor infrared", "gruneisen_parameter": 1.68, "slope_cm-1_per_GPa": 2.2, "kinetic_energy_and_motion": "V 100%"}, {"frequency_cm-1": 368, "symmetry": "B2u", "allowed_in": "infrared", "gruneisen_parameter": 1.63, "slope_cm-1_per_GPa": 2.3, "kinetic_energy_and_motion": "V 100%"}, {"frequency_cm-1": 423, "symmetry": "B2g", "allowed_in": "Raman", "gruneisen_parameter": 1.5, "slope_cm-1_per_GPa": 2.4, "kinetic_energy_and_motion": "V 99%"}, {"frequency_cm-1": 635, "symmetry": "B3u", "allowed_in": "infrared", "gruneisen_parameter": 1.54, "slope_cm-1_per_GPa": 3.8, "kinetic_energy_and_motion": "C 84%, V 16%; stretches V–C"}, {"frequency_cm-1": 645, "symmetry": "B1u", "allowed_in": "infrared", "gruneisen_parameter": 1.39, "slope_cm-1_per_GPa": 3.5, "kinetic_energy_and_motion": "C 97%; stretches V–C"}, {"frequency_cm-1": 659, "symmetry": "Ag", "allowed_in": "Raman", "gruneisen_parameter": 1.61, "slope_cm-1_per_GPa": 4.1, "kinetic_energy_and_motion": "C 86%; stretches V–C"}, {"frequency_cm-1": 661, "symmetry": "B1g", "allowed_in": "Raman", "gruneisen_parameter": 1.43, "slope_cm-1_per_GPa": 3.6, "kinetic_energy_and_motion": "C 88%; stretches V–C"}, {"frequency_cm-1": 664, "symmetry": "Au", "allowed_in": "neither Raman nor infrared", "gruneisen_parameter": 1.46, "slope_cm-1_per_GPa": 3.7, "kinetic_energy_and_motion": "C 95%; stretches V–C"}, {"frequency_cm-1": 668, "symmetry": "B3g", "allowed_in": "Raman", "gruneisen_parameter": 1.42, "slope_cm-1_per_GPa": 3.6, "kinetic_energy_and_motion": "C 89%; stretches V–C"}, {"frequency_cm-1": 676, "symmetry": "B2u", "allowed_in": "infrared", "gruneisen_parameter": 1.54, "slope_cm-1_per_GPa": 4.0, "kinetic_energy_and_motion": "C 84%, V 16%; stretches V–C"}, {"frequency_cm-1": 688, "symmetry": "B2g", "allowed_in": "Raman", "gruneisen_parameter": 1.45, "slope_cm-1_per_GPa": 3.8, "kinetic_energy_and_motion": "C 95%; stretches V–C"}, {"frequency_cm-1": 698, "symmetry": "B3u", "allowed_in": "infrared", "gruneisen_parameter": 1.37, "slope_cm-1_per_GPa": 3.7, "kinetic_energy_and_motion": "C 92%; stretches V–C"}, {"frequency_cm-1": 715, "symmetry": "B1u", "allowed_in": "infrared", "gruneisen_parameter": 1.35, "slope_cm-1_per_GPa": 3.7, "kinetic_energy_and_motion": "C 89%; stretches V–C"}, {"frequency_cm-1": 717, "symmetry": "B1g", "allowed_in": "Raman", "gruneisen_parameter": 1.44, "slope_cm-1_per_GPa": 4.0, "kinetic_energy_and_motion": "C 91%; stretches V–C"}, {"frequency_cm-1": 742, "symmetry": "B3g", "allowed_in": "Raman", "gruneisen_parameter": 1.31, "slope_cm-1_per_GPa": 3.7, "kinetic_energy_and_motion": "C 99%; stretches V–C"}], "bulk_modulus_GPa": 259, "percent_change_of_axes_for_1_percent_of_volume": {"a": 0.36, "b": 0.3, "c": 0.34}}, "ground_state": {"method": "r²SCAN", "program": "dft", "energy_above_hull_meV_per_atom": 9, "magnetic_order": "none"}, "notes_on_the_results": {"notes": ["If it's really a metal, free electrons largely hide the infrared lines.", "A separate calculation of its harmonic spectrum, by frozen waves, found no imaginary mode at its own wavevectors.", "The remaining notes are on the crystal's structure and ground state.", "The crystal lies 9 meV per atom above another structure of this formula, one built by analogy with a form of Nb₂C, in space group Pnma."]}, "run_times": {"this_property": ["r²SCAN relaxation in a fixed cell, 6 runs (12 atoms, 672 k-points): from 6 s (1 step) to 32 s (5 steps) on 16 vCPUs, summing to 90 s.", "r²SCAN DFPT Γ-point phonons with their ground state, 3 runs (12 atoms, 672 k-points): 15 to 21 min each on 16 vCPUs (Intel Xeon), summing to 56 min.", "Together these used 15 vCPU-hours."]}}